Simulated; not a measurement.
{"formula": "Li2AsHS4", "space_group": "Pmn2_1", "property": "effective masses", "method": {"name": "r²SCAN without spin–orbit coupling or phonons, as the bare bands' conductivity masses, averaged over each edge's carriers at 300 K", "program": "The DFT code and BoltzTraP2 26.3.1", "known_error": "In our tests against HSE06 with spin–orbit coupling, r²SCAN's mean masses were 8% off for the electrons of 12 semiconductors and 13% off for the holes of nine, which were mostly too light."}, "notes": ["A carrier's mass is the harmonic mean over directions.", "The distance to the next band is the least at one k-point, among the states within 0.1 eV of the edge.", "Coordinates of k are in the reciprocal axes of the conventional cell.", "The remaining notes are on the crystal's structure and ground state.", "The gap in r²SCAN is typically 20 to 30% too narrow, by our tests."], "values": {"electron_mass_mₑ": 0.89, "electron_masses_by_direction_mₑ": {"along c": 0.61, "along a": 0.81, "along b": 2.1}, "electron_density_of_states_mass_mₑ": 1.5, "effective_density_of_conduction_states_at_300_K_per_cm3": 4.5e+19, "conduction_bottom_at": "near k = (0, 0, 0.37)", "distance_to_the_next_conduction_band_eV": 0.04, "hole_mass_mₑ": 1.5, "hole_masses_by_direction_mₑ": {"along b": 1.0, "along a": 1.4, "along c": 3.3}, "hole_density_of_states_mass_mₑ": 1.5, "effective_density_of_valence_states_at_300_K_per_cm3": 4.8e+19, "valence_top_at": "zone-boundary point k = (0, 0.5, 0)", "distance_to_the_next_valence_band_eV": 0.2}, "structure": {"cell": {"a": 8.358, "b": 6.437, "c": 6.272}, "sites": [["Li", "4b", 0.2386, 0.1907, 0], ["As", "2a", 0, 0.6778, 0.0296], ["H", "2a", 0, 0.4862, 0.6253], ["S", "2a", 0, 0.3608, 0.1256], ["S", "2a", 0, 0.6935, 0.6568], ["S", "4b", 0.2199, 0.8266, 0.1134]], "relaxed_in": "r²SCAN", "starting_structure": "a calculated one from the Alexandria database"}, "ground_state": {"method": "r²SCAN", "program": "dft", "energy_above_hull_meV_per_atom": 52, "magnetic_order": "none"}, "run_times": {"this_property": ["r²SCAN single point with band energies, 6 runs (16 atoms, 36 k-points): from 7 s (bands at 133 k-points) to 35 s (bands at 320 k-points) on 16 vCPUs, summing to 1.8 min.", "r²SCAN single point with band energies (16 atoms, 36 k-points, bands at 1 k-point): 15 s on 4 vCPUs (Intel Xeon).", "BoltzTraP2, band interpolation and Boltzmann transport (16 atoms, 5 bands, 578 irreducible k-points): 10 s on 4 vCPUs (Intel Xeon).", "Together these used 30 vCPU-minutes."]}}